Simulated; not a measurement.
{"formula": "BiSb3Te6", "space_group": "Cm", "property": "orbital make-up of the electronic states", "method": {"name": "r²SCAN+rVV10, with Löwdin's projections of the states", "program": "our DFT code", "known_error": "In our tests on 61 crystals, our DFT code and VASP agreed within 0.05 eV on a centre and 1 point on a share nine times in ten, but another choice of orbitals often changes a share by 10 to 60% of itself, and typically moves a centre by 0.1 eV, or by 0.3 for an early metal's d and 0.7 for a metal's p."}, "notes": ["Our DFT code projects the states on free atoms' orbitals, made orthogonal by Löwdin's method, and our own script averages over energy, so counts and shares are approximate.", "A shell's centre is the mean energy of the middle 80% of its filled states, over all its element's atoms, and its marks are the means around their 10% and 90% points. Its count includes its share of the bonds, so a formally empty shell has one too.", "Energies are from the valence-band top, and states are counted down to −17 eV. A shell may have gaps between its marks, so its centre is a mean and needn't be a level. Weight in a distant band can pull a mark far out, and the centre too.", "The shares of the highest filled and the lowest empty state are means over any states that are degenerate with them. Those within 0.3 eV can differ, since a flatter band nearby can outweigh that state.", "The rest of the states lies in shells that aren't named, such as most elements' outer s, or in no orbital, as between the atoms.", "These states are calculated without spin–orbit coupling, which would split Bi 6p, Sb 5p and Te 5p, and could mix or swap the make-up of the band edges.", "The remaining notes are on the crystal's structure and ground state.", "The ground state's two gaps alone don't show whether spin–orbit coupling has inverted the bands.", "Without spin–orbit coupling, the gap in r²SCAN+rVV10 of a compound of Pb, Bi or Po can be far wider than the real one, as it is in PbTe and Bi₂Te₃.", "With spin–orbit coupling a gap in r²SCAN+rVV10 is usually too narrow, unless the bands are inverted, so it needn't be nearer the real one than the gap without."], "values": {"filled_shells": {"Bi 6s": {"electrons_per_atom": 2.0, "centre_eV": -11.17, "lower_mark_eV": -13.3, "upper_mark_eV": -4.9}, "Bi 6p": {"electrons_per_atom": 2.6, "centre_eV": null, "lower_mark_eV": null, "upper_mark_eV": -2.0}, "Sb 5s": {"electrons_per_atom": 1.9, "centre_eV": -9.11, "lower_mark_eV": -12.5, "upper_mark_eV": -2.2}, "Sb 5p": {"electrons_per_atom": 2.7, "centre_eV": null, "lower_mark_eV": null, "upper_mark_eV": -2.1}, "Te 5s": {"electrons_per_atom": 1.9, "centre_eV": -11.26, "lower_mark_eV": -12.8, "upper_mark_eV": -7.2}, "Te 5p": {"electrons_per_atom": 4.3, "centre_eV": -2.76, "lower_mark_eV": -5.8, "upper_mark_eV": -0.9}}, "shares_within_0.3_eV_of_the_valence_band_top_percent": {"Te 5p": 73, "Sb 5s": 12, "Sb 5p": 7, "Te 5s": 2, "Bi 6p": 2, "Bi 6s": 1, "the rest": 3}, "shares_within_0.3_eV_of_the_conduction_band_bottom_percent": {"Sb 5p": 51, "Te 5p": 24, "Bi 6p": 12, "Te 5s": 8, "Sb 5s": 1, "the rest": 4}, "shares_of_the_highest_filled_state_percent": {"Te 5p": 77, "Sb 5s": 16, "Bi 6s": 2, "the rest": 4}, "shares_of_the_lowest_empty_state_percent": {"Sb 5p": 57, "Te 5s": 21, "Bi 6p": 11, "Te 5p": 6, "Sb 5s": 1, "the rest": 4}}, "structure": {"cell": {"a": 20.88, "b": 4.313, "c": 7.473, "beta": 96.87}, "sites": [["Bi", "2a", 0, 0, 0], ["Sb", "2a", 0.1931, 0, 0.3981], ["Sb", "2a", 0.4961, 0, 0.5022], ["Sb", "2a", 0.6881, 0, 0.8981], ["Te", "2a", 0.095, 0, 0.6962], ["Te", "2a", 0.2715, 0, 0.0896], ["Te", "2a", 0.4147, 0, 0.7988], ["Te", "2a", 0.5965, 0, 0.2028], ["Te", "2a", 0.7718, 0, 0.5937], ["Te", "2a", 0.9153, 0, 0.3132]], "relaxed_in": "r²SCAN+rVV10", "starting_structure": "a calculated one from the Alexandria database"}, "ground_state": {"method": "r²SCAN+rVV10", "program": "our DFT code", "energy_above_hull_meV_per_atom": 0, "magnetic_order": "none"}, "notes_on_the_results": {"notes": ["Part of Bi 6p lies far down, among the s bands, which pull its lower mark down to −9.5 eV, and can pull its centre too, which comes out at −3.93 eV, so neither is given as a value.", "Part of Sb 5p lies far down, among the s bands, which pull its lower mark down to −9.4 eV, and can pull its centre too, which comes out at −4.06 eV, so neither is given as a value."]}, "run_times": {"this_property": ["Our DFT code, r²SCAN+rVV10 single point with density of states (10 atoms, 196 k-points, 1,352-point k-mesh for the density of states): 1.9 min on 16 vCPUs (AMD EPYC)."]}}